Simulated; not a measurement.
{"formula": "BaCuSeF", "space_group": "P4/nmm", "property": "point defect", "of": {"defect": "Se vacancy"}, "method": {"name": "HSE06 supercell at one k-point, with the atoms held where r²SCAN left them after a search in PBEsol, and corrected for its size", "program": "VASP 6.6.1, with our DFT code for the band gap and the permittivities, and pydefect 0.10.1 for the correction", "known_error": "Seven anion vacancies' levels were 0.5 eV from measured ones on average."}, "notes": ["Charges from +2 to −2 were calculated, in a supercell of 64 atoms whose images lie 11.9 Å apart. There, at one mean-value k-point, away from Γ, VASP relaxed twelve defect structures with PBEsol, and then, with r²SCAN, the best at each charge that the defect held. A relaxation stops, often at its first step in the second functional, once it is predicted to gain under 4 meV more in the first or 8 meV in the second, and that gain is counted. One that runs out of steps may have up to 50 meV left. The size correction (after Kumagai and Oba) uses a static permittivity of 12.3 to 13.3 by axis.", "The remaining notes are on the crystal's structure and ground state.", "r²SCAN puts Cu's and Ag's filled d levels too high, so such a compound's gap is typically 0.6 to 1.1 eV too narrow, and can close."], "caution": "Some of these results are doubtful; see the notes after them.", "values": {"host_band_gap_eV": 2.55, "stable_charges": [2, 0, -1, -2], "transition_levels": [{"charges": "+2/0", "above_valence_band_eV": 0.63, "below_conduction_band_eV": 1.92}, {"charges": "0/-1", "above_valence_band_eV": 2.07, "below_conduction_band_eV": 0.47}, {"charges": "-1/-2", "above_valence_band_eV": 2.29, "below_conduction_band_eV": 0.26}]}, "structure": {"origin_choice": 2, "cell": {"a": 4.221, "c": 9.17}, "sites": [["Ba", "2c", 0.25, 0.25, 0.3288], ["Cu", "2a", 0.75, 0.25, 0], ["Se", "2c", 0.25, 0.25, 0.8483], ["F", "2b", 0.75, 0.25, 0.5]], "relaxed_in": "r²SCAN", "starting_structure": "a calculated one from the Materials Project"}, "ground_state": {"method": "r²SCAN", "program": "our DFT code", "energy_above_hull_meV_per_atom": 0, "magnetic_order": "none"}, "notes_on_the_results": {"notes": ["VASP then ran HSE06 on five of the defect's structures and on the perfect cell, with the atoms held. Those are the states that were stable in r²SCAN or might become so, and the hybrid hasn't tested any other charge. The valence-band top is the perfect cell's highest level, moved by r²SCAN's step from its k-point to the true top, and the gap of 2.5 eV is HSE06's by our DFT code.", "As the Fermi level rises through the gap, the defect's charge goes from +2 to 0, then −1, then −2. (+2/0) lies 0.63 eV above the valence-band top and 1.92 eV below the conduction-band bottom. It takes more than one electron at once (negative U), and there the charge +1 lies 0.27 eV higher. (0/−1) lies 2.07 eV above the valence-band top and 0.47 eV below the conduction-band bottom. (−1/−2) lies 2.29 eV above the valence-band top and 0.26 eV below the conduction-band bottom.", "Counting from the valence-band top, the study from r²SCAN's energies, in the same gap, has (+2/0) at 0.57 eV; (0/−1) at 1.94 eV; (−1/−2) at 2.15 eV.", "At a charge of +2, its 4 nearest Cu (at first 2.53 Å away) move about 0.6 Å outwards. At a charge of 0, its 4 nearest Cu (at first 2.53 Å away) move about 0.4 Å inwards. At a charge of −1, with one unpaired electron and 64% of the atoms' spin on four Cu and one Ba, one Cu atom nearby moves 2.3 Å, into the empty site, and then has 3 Cu at 2.40 Å. At a charge of −2, one Cu atom nearby moves 2.3 Å, into the empty site, and then has 3 Cu at 2.30 to 2.42 Å and 1 Ba at 3.31 Å.", "That near the conduction-band bottom, and at so high a charge, (−1/−2) may not lie in the gap at all, given the error of the correction for the cell's size.", "At a charge of −1 and −2 it has in effect become Cu on Se's site beside a vacancy of Cu. No barrier to that change was calculated, so a plain vacancy may persist, with other levels. Only the nearest neighbours are listed, so longer bonds may be left out.", "The charge −1 is stable by only 0.11 eV, which is within this method's error, so it may not be stable at all. HSE06 often makes so wide a gap too narrow, by a few tenths of an eV or, in the widest, by over 2 eV, so levels may lie further from one edge or both than is given, and one just inside the true gap may be missed."]}, "run_times": {"this_property": ["Our DFT code, r²SCAN single point (8 atoms, 64 k-points): 8 s on 4 vCPUs (AMD EPYC).", "Our DFT code, HSE06 single point (8 atoms, 64 k-points): 27 s on 16 vCPUs (AMD EPYC).", "Our DFT code, r²SCAN single point with band energies (8 atoms, 128 k-points, bands at 4 k-points): 11 s on 4 vCPUs (AMD EPYC).", "Our DFT code, r²SCAN DFPT Γ-point phonons, permittivity and Born charges with their ground state (8 atoms, 100 k-points, further k-points of its own for the field's response): 45 s on 16 vCPUs (AMD EPYC).", "pydefect, finite-size charge corrections, 17 runs: 2 s each on 4 vCPUs, summing to 34 s.", "Its runs, timed or not, include those on the perfect crystal, and the semilocal search for the defect's structures."]}}